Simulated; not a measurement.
{"formula": "Ba4ErRu3O12", "space_group": "Cm", "property": "refractive index and optical absorption", "method": {"name": "r²SCAN by independent particles, moved to HSE06's gap, without excitons, local fields, phonons or spin–orbit coupling", "program": "our DFT code", "known_error": "We have no test on magnets or with 4f electrons held in the core, and in our tests on 54 other crystals with direct gaps over 1.2 eV, it missed the refractive index measured below the gap by 3% on average."}, "notes": ["The onsets share the error of HSE06's gap. In our one test on a magnet of a 4d or 5d metal HSE06's gap was about 2 eV wider than the measured one, and in 44 magnetic insulators of 3d metals it missed by 0.7 eV on average.", "The remaining notes are on the crystal's structure and ground state.", "The crystal's structure is within 0.1 Å of space group C2/m.", "Er is calculated as trivalent, with its 4f electrons held in the core, so their moment and levels are left out. Its PAW file is pslibrary's, regenerated with an added f projector that was set by agreement with VASP.", "r²SCAN can choose the wrong magnetic order, or give one to a crystal that really has none."], "caution": "Some of these results are doubtful; see the notes after them.", "values": {"refractive_index_at_long_wavelengths": 2.49, "electronic_permittivity": 6.3, "refractive_index_at_589_nm": 3.29, "refractive_index_at_589_nm_by_polarisation": {"along b": 2.54, "along a": 2.74, "perpendicular to the ab plane": 4.59}, "birefringence_at_long_wavelengths": 0.644, "birefringence_at_589_nm": 2.054, "abbe_number": null, "onset_of_direct_absorption_at_1_per_μm_eV": 1.73, "onset_above_band_gap_eV": 0.12, "onset_of_direct_absorption_at_10_per_μm_eV": 1.81, "direct_absorption_at_589_nm_per_μm": 12, "efficiency_of_an_ideal_solar_cell_0.5_μm_thick_by_direct_absorption_percent": 26.8}, "structure": {"cell": {"a": 10.201, "b": 5.865, "c": 10.196, "beta": 108.93}, "sites": [["Ba", "2a", 0, 0, 0], ["Ba", "2a", 0.1566, 0, 0.4639], ["Ba", "2a", 0.414, 0, 0.2439], ["Ba", "2a", 0.5737, 0, 0.7112], ["Er", "2a", 0.2865, 0, 0.8553], ["Ru", "2a", 0.6971, 0, 0.0945], ["Ru", "2a", 0.7857, 0, 0.3538], ["Ru", "2a", 0.876, 0, 0.6158], ["O", "2a", 0.0717, 0, 0.7168], ["O", "2a", 0.5009, 0, 0.9944], ["O", "2a", 0.6767, 0, 0.4904], ["O", "2a", 0.8966, 0, 0.2194], ["O", "4b", 0.1664, 0.2639, 0.2295], ["O", "4b", 0.2341, 0.2632, 0.9808], ["O", "4b", 0.339, 0.263, 0.7287], ["O", "4b", 0.4078, 0.2695, 0.4801]], "relaxed_in": "r²SCAN", "starting_structure": "a calculated one from the Materials Project"}, "ground_state": {"method": "r²SCAN", "program": "our DFT code", "energy_above_hull_meV_per_atom": 5, "magnetic_order_without_4f_moments": "antiferromagnetic", "kind_of_order_is_decided_in_this_method": false}, "notes_on_the_results": {"notes": ["Every transition is moved up by 1.23 eV, which makes the least direct gap 1.62 eV, as in HSE06. That is also its band gap, to within 0.02 eV.", "The transition across r²SCAN's least direct gap is forbidden or nearly so: its Kane energy 2|p|²/m is under 0.01 eV. No transition at that point up to 3.0 eV higher has a mean Kane energy of 1 eV.", "Some polarisation reaches 1 per μm at 1.66 eV, and at 1.77 eV all of them do, a spread of 0.11 eV. The first polarisation lies along b and the last at 16° from a, 90° apart. In between, the strongest absorption falls back to 0.54 per μm, at 1.70 eV.", "Up to 9 eV, the mean ε₂, smoothed, has 6 peaks, of which the lowest in energy and the most prominent are 4.4 at 2.2 eV, 6.2 at 2.7 eV, 3.4 at 4.6 eV and 6.6 at 7.0 eV.", "Light of 589 nm lies above the direct gap, so the index there is the real part of a complex one, which we haven't tested and which can change fast with the wavelength. The mean index rises by 0.3887 from 656 to 486 nm, for an Abbe number of 5.9, which doesn't count, since the crystal absorbs at or near those wavelengths.", "The mean indices, the absorption, its onsets and the efficiency are from n and k averaged over the three principal polarisations, whose permittivities are the eigenvalues of the complex tensor. The electronic permittivity is the mean of those eigenvalues in the static limit, and so needn't be the mean index squared. At 589 nm the three polarisations have indices of 2.54, 2.75 and 4.59, and coefficients 4πk/λ of 6.1, 9.0 and 22 per μm. The onsets that are given for single polarisations are for linear ones, which needn't be these. Where the polarisations differ much, a real film or powder can be far from their mean, depending on its grains' size and orientation.", "Sunlight (AM1.5G) offers 25.2 mA/cm² above the band gap of 1.61 eV, of which a film 500 nm thick on a mirror, with no reflection at its front, absorbs 22.3. With only the radiative loss of a perfect absorber with that gap, a film's efficiency would be 26.8%. That is as uncertain as the absorption near the edge.", "The shift exceeds the gap that it corrects, so the strength of the absorption near the edge is uncertain. Where that absorption is strong, the index is uncertain too, even at long wavelengths. In a magnet one shift for all transitions is crude, and those within an ion's own shell, which colour many such crystals, are missing. The 4f electrons of Er are held in the core, so every transition from or to them is missing, and the real crystal can absorb light below these onsets.", "HSE06 can hold up moments and open a false gap in a compound of a 4d or 5d metal that is really a metal, as many ruthenates and molybdates are.", "The remaining notes are on the crystal's structure and ground state.", "The crystal's relaxation began in space group R-3m with 20 atoms in the primitive cell, and didn't keep that symmetry.", "The magnetic order is undecided, since the states that were compared may fill their orbitals differently.", "Without a U, the gap in r²SCAN of a compound with moments on an open d shell can be several times too narrow.", "The ground state leaves out spin–orbit coupling, which is strong on Ru, and can change or remove the moments, and with them the order and any gap."]}, "run_times": {"this_property": ["Our DFT code, HSE06 single point with band energies (40 atoms, 12 k-points, bands at 4 k-points, spin-polarised): 10 min on 32 vCPUs (AMD EPYC).", "Our DFT code, r²SCAN single point with independent-particle optics, 2 runs (40 atoms, 80 k-points, spin-polarised): 5.2 min (1 k-point for the optics, 126 empty bands) and 86 min (202 empty bands) on 16 vCPUs (AMD EPYC).", "Together these used 30 vCPU-hours."]}}